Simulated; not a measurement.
{"material": "MgRh on SiGe(001)", "family": "metallic compounds on silicon and germanium", "design": {"semiconductor": "SiGe", "face": "(001)", "contact": "MgRh"}, "name": "MgRh on SiGe(001)", "semiconductor": "SiGe", "semiconductor_face": "(001)", "contact": "MgRh", "contact_structure": "relaxed from COD 1539836", "contact_space_group": "Pm-3m", "spin": "none, so any magnetic order is left out", "terminating_element": null, "segregated_element": null, "method": "Periodic cells of alternating semiconductor and contact, each with two interfaces and its own orientation of the contact, which takes the strain. The learned potential PET-MAD chose each cell's endings and arrangement. Our DFT code then relaxed all but the semiconductor's middle in r²SCAN (PAW, 480 eV). A barrier joins r²SCAN's Fermi level to the bulk's HSE06 band edges through the electrostatic potential in that middle, with spin–orbit coupling in the valence edge. It and the interface energy are means of the cell's two interfaces. The interface energy is against the bulk semiconductor and the strained contact, whose strain energy is the learned potential's, at the chemical potentials given, which are in the middle of any range that is left free, and against the pure element for any added atoms. That with no reservoir has each cell at the potentials that favour it least, of those that the two crystals allow. A relaxation has settled once its forces are under 0.12 eV/Å and the next step promises under 0.03 eV, or once they are under 0.35 eV/Å and two steps have gained under 0.03 eV.", "check_against_measurements": {"summary": "This method failed its comparison with measurements on such contacts. Against published barriers of 12 compound contacts on Si and Ge, half of them sputtered nitrides and most with one reading, it was 0.30 eV off (root mean square). The difference between two contacts was 0.36 eV off, which is worse than the 0.26 eV of predicting none, and had the right sign in only 7 of 18 pairs that differ by 0.2 eV or more. Three of the nitrides, including the worst miss, had an amorphous layer at the interface, which the calculation lacks, but it fails without them too. SiGe and interface energies are unchecked. So these values are this method's, and aren't known to be a real contact's.", "properties": {}}, "notes": ["every interface is clean and at 0 K; the search lets the outer 3 to 4 Å of each crystal mix, which for a reactive metal can take up most or all of the contact, as that may be only 11 Å thick", "the search is short and can miss the lowest arrangement, and the barriers have no image lowering or band bending", "the k-mesh is shifted to leave out the zone's centre, so states at a band's very edge aren't sampled; a negative barrier means that the Fermi level lies in the band, and its size is rough", "VASP supplied the band edges' small steps from the k-mesh to the true extrema, and the spin–orbit shift", "SiGe is an ordered crystal, which stands for the alloy with equal parts"], "caution": "Some of these results are doubtful; see the notes after them.", "electron_barrier_eV": 0.57, "hole_barrier_eV": 0.46, "hse06_band_gap_eV": 1.03, "interface_energy_J_per_m2": -0.53, "interface_energy_with_no_reservoir_J_per_m2": -0.08, "values_are": "means over the cells", "cells_without_a_result": 0, "barrier_standard_error_eV": 0.1, "barrier_standard_error_is": "from the 0.14 eV by which such a contact's cells usually scatter", "chemical_potentials_against_the_elements_eV": {"Si": 0.01, "Ge": 0.01, "Mg": -0.47, "Rh": -0.47}, "cells": [{"contact_face": "(100)", "contact_strains_percent": [0.3, 0.3], "area_angstrom2": 76.9, "formula": "Ge40Mg33Rh42Si43", "electron_barrier_eV": 0.56, "hole_barrier_eV": 0.48, "interface_energy_J_per_m2": -0.37, "depth_of_the_deepest_atom_whose_bonding_differs_from_the_bulks_angstrom": 5.6, "k_mesh": [4, 4, 1], "largest_force_eV_per_angstrom": 0.094, "relaxation_settled": true, "thickest_mixed_layer_angstrom": 2.0, "contact_atoms": 75, "contact_atoms_over_3.6_angstrom_from_the_semiconductors": 41, "structure_from_the_learned_potential": {"lattice_angstrom": [[3.921, 7.841, 0.0], [-7.841, 3.921, 0.0], [0.991, -3.013, 36.412]], "species": ["Rh", "Rh", "Rh", "Rh", "Rh", "Rh", "Rh", "Rh", "Mg", "Mg", "Mg", "Mg", "Mg", "Mg", "Mg", "Mg", "Rh", "Rh", "Rh", "Rh", "Rh", "Rh", "Rh", "Ge", "Si", "Ge", "Si", "Ge", "Rh", "Si", "Ge", "Ge", "Rh", "Mg", "Si", "Si", "Si", "Si", "Si", "Ge", "Ge", "Ge", "Ge", "Ge", "Si", "Si", "Si", "Si", "Si", "Ge", "Ge", "Ge", "Ge", "Ge", "Si", "Si", "Si", "Si", "Si", "Ge", "Ge", "Ge", "Ge", "Ge", "Si", "Si", "Si", "Si", "Si", "Ge", "Ge", "Ge", "Ge", "Ge", "Si", "Si", "Si", "Si", "Si", "Ge", "Ge", "Ge", "Ge", "Ge", "Si", "Si", "Si", "Si", "Si", "Si", "Ge", "Ge", "Ge", "Ge", "Ge", "Si", "Si", "Si", "Ge", "Si", "Ge", "Rh", "Ge", "Ge", "Si", "Ge", "Si", "Si", "Si", "Si", "Rh", "Rh", "Rh", "Rh", "Rh", "Rh", "Rh", "Rh", "Mg", "Mg", "Mg", "Mg", "Mg", "Mg", "Mg", "Mg", "Rh", "Rh", "Rh", "Rh", "Rh", "Rh", "Rh", "Rh", "Mg", "Mg", "Mg", "Mg", "Mg", "Mg", "Mg", "Mg", "Rh", "Rh", "Rh", "Rh", "Rh", "Rh", "Rh", "Rh", "Mg", "Mg", "Mg", "Mg", "Mg", "Mg", "Mg", "Mg"], "cartesian_positions_angstrom": [[-1.51, 9.042, -15.815], [-2.439, 2.156, -15.796], [-4.369, 8.053, -15.744], [-0.514, 6.047, -15.731], [0.479, 3.106, -15.732], [-3.405, 5.09, -15.731], [-6.393, 4.109, -15.691], [2.469, 7.071, -15.681], [0.42, 8.099, -14.407], [1.516, 5.026, -14.293], [-4.403, 3.137, -14.286], [-2.471, 7.095, -14.24], [-5.363, 6.09, -14.228], [-1.477, 4.02, -14.214], [-0.496, 1.216, -14.13], [-3.405, 9.998, -14.114], [-0.481, 6.036, -12.749], [2.166, 7.083, -12.711], [-3.357, 5.016, -12.425], [0.584, 3.127, -12.369], [-6.258, 4.208, -12.361], [-4.428, 7.969, -12.272], [-2.15, 2.416, -11.616], [0.182, 8.178, -11.593], [-4.369, 3.083, -11.485], [1.432, 5.163, -11.334], [-5.234, 6.038, -11.307], [-2.273, 6.901, -11.243], [-2.082, 9.328, -11.182], [-1.242, 4.465, -11.24], [-3.965, 10.732, -11.084], [0.054, 1.572, -10.553], [2.009, 7.965, -9.97], [-4.062, 8.259, -9.584], [-2.842, 2.156, -9.235], [1.091, 5.909, -9.049], [-1.337, 5.75, -9.066], [-1.312, 9.79, -9.014], [-5.93, 5.888, -9.025], [-2.036, 3.878, -7.7], [-1.86, 7.79, -7.673], [-5.834, 3.893, -7.683], [1.862, 3.973, -7.65], [1.941, 7.872, -7.571], [0.005, 7.842, -6.201], [-3.928, 3.95, -6.239], [-3.908, 7.859, -6.303], [0.032, -0.008, -6.28], [-0.085, 3.89, -6.252], [-3.921, 1.96, -4.852], [-3.921, 5.881, -4.852], [-3.921, 9.802, -4.852], [0.0, 1.96, -4.852], [0.0, 5.881, -4.852], [1.96, 5.881, -3.465], [-1.96, 1.96, -3.465], [-1.96, 5.881, -3.465], [-1.96, 9.802, -3.465], [-5.881, 5.881, -3.465], [1.96, 7.841, -2.079], [-1.96, 3.921, -2.079], [-1.96, 7.841, -2.079], [-5.881, 3.921, -2.079], [1.96, 3.921, -2.079], [-3.921, 7.841, -0.693], [0.0, 0.0, -0.693], [0.0, 3.921, -0.693], [0.0, 7.841, -0.693], [-3.921, 3.921, -0.693], [-3.921, 9.802, 0.693], [0.0, 1.96, 0.693], [0.0, 5.881, 0.693], [-3.921, 1.96, 0.693], [-3.921, 5.881, 0.693], [-1.96, 5.881, 2.079], [-1.96, 9.802, 2.079], [-5.881, 5.881, 2.079], [1.96, 5.881, 2.079], [-1.96, 1.96, 2.079], [-1.96, 7.841, 3.465], [-5.881, 3.921, 3.465], [1.96, 3.921, 3.465], [1.96, 7.841, 3.465], [-1.96, 3.921, 3.465], [0.0, 3.921, 4.852], [0.0, 7.841, 4.852], [-3.921, 3.921, 4.852], [-3.921, 7.841, 4.852], [0.0, 0.0, 4.852], [-1.887, 8.986, 7.194], [-0.032, 5.894, 6.268], [-3.796, 1.966, 6.166], [-3.939, 5.875, 6.269], [-3.938, 9.758, 6.206], [0.014, 2.017, 6.341], [1.949, 5.806, 7.604], [-2.011, 6.637, 7.499], [-5.83, 5.575, 7.724], [-2.301, 11.13, 8.586], [-1.825, 2.37, 7.937], [1.956, 7.917, 8.694], [-0.119, 9.569, 8.72], [1.684, 4.948, 9.88], [-2.244, 6.852, 9.916], [-5.276, 5.924, 10.045], [-1.406, 3.834, 9.941], [-3.644, 9.955, 10.289], [-4.479, 3.3, 10.375], [-0.608, 1.348, 10.391], [0.172, 7.868, 10.398], [-4.21, 7.807, 11.043], [2.328, 7.193, 11.193], [-0.313, 5.731, 11.116], [-3.262, 5.02, 11.202], [0.755, 3.037, 11.157], [-1.599, 9.128, 11.227], [-6.54, 4.1, 11.228], [-2.717, 2.064, 11.33], [-2.383, 6.991, 12.996], [1.543, 5.01, 13.001], [-5.33, 5.992, 13.018], [-1.424, 3.992, 13.016], [-3.462, 9.938, 13.07], [-0.512, 1.134, 13.108], [-4.457, 3.095, 13.12], [0.45, 7.945, 13.11], [-0.472, 5.958, 14.517], [-3.382, 5.036, 14.514], [0.537, 3.069, 14.528], [-1.494, 8.948, 14.543], [-2.467, 2.092, 14.537], [2.442, 6.98, 14.53], [-4.379, 7.946, 14.526], [-6.388, 4.067, 14.547], [-4.407, 3.083, 16.08], [0.486, 7.956, 16.073], [-0.494, 1.11, 16.081], [-3.436, 9.932, 16.08], [-2.426, 6.974, 16.071], [-1.455, 4.032, 16.072], [1.49, 5.023, 16.065], [-5.361, 5.993, 16.071], [-3.414, 5.024, 17.613], [-2.451, 2.082, 17.594], [0.513, 3.057, 17.583], [-6.359, 4.043, 17.607], [-1.462, 8.95, 17.59], [-0.478, 5.998, 17.595], [2.452, 6.981, 17.6], [-4.4, 7.958, 17.587], [-4.398, 3.057, 19.15], [0.487, 7.986, 19.124], [-0.472, 1.11, 19.114], [-3.412, 9.904, 19.13], [-2.461, 7.014, 19.124], [-1.45, 4.023, 19.113], [1.486, 4.995, 19.112], [-5.378, 6.011, 19.141]]}, "structure_relaxed_in_r2scan": {"lattice_angstrom": [[3.921, 7.841, 0.0], [-7.841, 3.921, 0.0], [0.979, -3.023, 36.409]], "species": ["Rh", "Rh", "Rh", "Rh", "Rh", "Rh", "Rh", "Rh", "Mg", "Mg", "Mg", "Mg", "Mg", "Mg", "Mg", "Mg", "Rh", "Rh", "Rh", "Rh", "Rh", "Rh", "Rh", "Ge", "Si", "Ge", "Si", "Ge", "Rh", "Si", "Ge", "Ge", "Rh", "Mg", "Si", "Si", "Si", "Si", "Si", "Ge", "Ge", "Ge", "Ge", "Ge", "Si", "Si", "Si", "Si", "Si", "Ge", "Ge", "Ge", "Ge", "Ge", "Si", "Si", "Si", "Si", "Si", "Ge", "Ge", "Ge", "Ge", "Ge", "Si", "Si", "Si", "Si", "Si", "Ge", "Ge", "Ge", "Ge", "Ge", "Si", "Si", "Si", "Si", "Si", "Ge", "Ge", "Ge", "Ge", "Ge", "Si", "Si", "Si", "Si", "Si", "Si", "Ge", "Ge", "Ge", "Ge", "Ge", "Si", "Si", "Si", "Ge", "Si", "Ge", "Rh", "Ge", "Ge", "Si", "Ge", "Si", "Si", "Si", "Si", "Rh", "Rh", "Rh", "Rh", "Rh", "Rh", "Rh", "Rh", "Mg", "Mg", "Mg", "Mg", "Mg", "Mg", "Mg", "Mg", "Rh", "Rh", "Rh", "Rh", "Rh", "Rh", "Rh", "Rh", "Mg", "Mg", "Mg", "Mg", "Mg", "Mg", "Mg", "Mg", "Rh", "Rh", "Rh", "Rh", "Rh", "Rh", "Rh", "Rh", "Mg", "Mg", "Mg", "Mg", "Mg", "Mg", "Mg", "Mg"], "cartesian_positions_angstrom": [[-1.513, 9.051, -15.808], [-2.424, 2.172, -15.786], [-4.348, 8.063, -15.751], [-0.508, 6.069, -15.717], [0.487, 3.115, -15.74], [-3.394, 5.108, -15.721], [-6.389, 4.121, -15.687], [2.484, 7.087, -15.67], [0.436, 8.109, -14.395], [1.529, 5.024, -14.278], [-4.404, 3.155, -14.295], [-2.474, 7.108, -14.206], [-5.351, 6.113, -14.21], [-1.46, 4.034, -14.2], [-0.473, 1.232, -14.108], [-3.408, 10.004, -14.101], [-0.476, 6.062, -12.76], [2.185, 7.073, -12.717], [-3.341, 5.032, -12.439], [0.61, 3.14, -12.333], [-6.239, 4.225, -12.404], [-4.45, 7.959, -12.248], [-2.166, 2.451, -11.572], [0.173, 8.165, -11.572], [-4.375, 3.105, -11.506], [1.446, 5.211, -11.312], [-5.214, 6.01, -11.268], [-2.289, 6.882, -11.208], [-2.086, 9.324, -11.202], [-1.194, 4.478, -11.25], [-3.927, 10.791, -11.088], [0.03, 1.58, -10.55], [1.995, 7.948, -9.977], [-4.078, 8.334, -9.6], [-2.854, 2.138, -9.239], [1.052, 5.913, -8.979], [-1.355, 5.768, -9.04], [-1.322, 9.779, -9.033], [-5.972, 5.862, -9.021], [-2.034, 3.858, -7.701], [-1.868, 7.8, -7.646], [-5.849, 3.865, -7.678], [1.868, 3.949, -7.641], [1.931, 7.837, -7.58], [0.003, 7.845, -6.191], [-3.93, 3.945, -6.237], [-3.915, 7.853, -6.282], [0.026, -0.016, -6.272], [-0.087, 3.889, -6.249], [-3.921, 1.96, -4.852], [-3.921, 5.881, -4.852], [-3.921, 9.802, -4.852], [0.0, 1.96, -4.852], [0.0, 5.881, -4.852], [1.96, 5.881, -3.465], [-1.96, 1.96, -3.465], [-1.96, 5.881, -3.465], [-1.96, 9.802, -3.465], [-5.881, 5.881, -3.465], [1.96, 7.841, -2.079], [-1.96, 3.921, -2.079], [-1.96, 7.841, -2.079], [-5.881, 3.921, -2.079], [1.96, 3.921, -2.079], [-3.921, 7.841, -0.693], [0.0, 0.0, -0.693], [0.0, 3.921, -0.693], [0.0, 7.841, -0.693], [-3.921, 3.921, -0.693], [-3.921, 9.802, 0.693], [0.0, 1.96, 0.693], [0.0, 5.881, 0.693], [-3.921, 1.96, 0.693], [-3.921, 5.881, 0.693], [-1.96, 5.881, 2.079], [-1.96, 9.802, 2.079], [-5.881, 5.881, 2.079], [1.96, 5.881, 2.079], [-1.96, 1.96, 2.079], [-1.96, 7.841, 3.465], [-5.881, 3.921, 3.465], [1.96, 3.921, 3.465], [1.96, 7.841, 3.465], [-1.96, 3.921, 3.465], [0.0, 3.921, 4.852], [0.0, 7.841, 4.852], [-3.921, 3.921, 4.852], [-3.921, 7.841, 4.852], [0.0, 0.0, 4.852], [-1.886, 8.983, 7.169], [-0.038, 5.901, 6.274], [-3.788, 1.972, 6.16], [-3.937, 5.871, 6.27], [-3.941, 9.76, 6.198], [0.016, 2.01, 6.351], [1.946, 5.84, 7.606], [-2.015, 6.66, 7.512], [-5.817, 5.541, 7.734], [-2.289, 11.076, 8.591], [-1.867, 2.444, 7.877], [2.008, 7.955, 8.698], [-0.096, 9.54, 8.691], [1.662, 4.935, 9.859], [-2.278, 6.873, 9.919], [-5.285, 5.956, 10.041], [-1.446, 3.845, 9.91], [-3.614, 9.974, 10.288], [-4.437, 3.279, 10.368], [-0.568, 1.3, 10.405], [0.168, 7.851, 10.395], [-4.233, 7.854, 11.058], [2.332, 7.16, 11.2], [-0.34, 5.712, 11.089], [-3.308, 5.046, 11.214], [0.72, 3.032, 11.159], [-1.587, 9.126, 11.246], [-6.464, 4.11, 11.252], [-2.683, 2.033, 11.33], [-2.39, 7.004, 13.0], [1.524, 5.02, 12.996], [-5.344, 6.005, 13.017], [-1.437, 3.994, 13.008], [-3.457, 9.936, 13.074], [-0.504, 1.129, 13.113], [-4.44, 3.095, 13.115], [0.453, 7.937, 13.112], [-0.48, 5.957, 14.525], [-3.387, 5.046, 14.514], [0.531, 3.082, 14.533], [-1.489, 8.956, 14.555], [-2.466, 2.087, 14.551], [2.443, 6.98, 14.534], [-4.391, 7.95, 14.532], [-6.379, 4.066, 14.552], [-4.404, 3.09, 16.08], [0.486, 7.953, 16.073], [-0.489, 1.106, 16.076], [-3.44, 9.934, 16.076], [-2.43, 6.978, 16.066], [-1.459, 4.039, 16.068], [1.487, 5.03, 16.067], [-5.363, 5.993, 16.07], [-3.413, 5.026, 17.616], [-2.448, 2.086, 17.581], [0.515, 3.057, 17.579], [-6.364, 4.04, 17.61], [-1.47, 8.958, 17.58], [-0.479, 6.006, 17.602], [2.451, 6.988, 17.607], [-4.402, 7.963, 17.588], [-4.397, 3.053, 19.155], [0.484, 8.001, 19.13], [-0.476, 1.12, 19.123], [-3.413, 9.903, 19.136], [-2.468, 7.022, 19.126], [-1.45, 4.016, 19.115], [1.489, 4.992, 19.121], [-5.379, 6.016, 19.151]]}}, {"contact_face": "(100)", "contact_strains_percent": [-5.4, -5.4], "area_angstrom2": 76.9, "formula": "Ge38Mg38Rh47Si39", "electron_barrier_eV": 0.58, "hole_barrier_eV": 0.45, "interface_energy_J_per_m2": -0.69, "depth_of_the_deepest_atom_whose_bonding_differs_from_the_bulks_angstrom": 5.5, "k_mesh": [4, 4, 1], "largest_force_eV_per_angstrom": 0.051, "relaxation_settled": true, "thickest_mixed_layer_angstrom": 1.7, "contact_atoms": 85, "contact_atoms_over_3.6_angstrom_from_the_semiconductors": 47, "structure_from_the_learned_potential": {"lattice_angstrom": [[3.921, 7.841, 0.0], [-7.841, 3.921, 0.0], [-3.769, 0.677, 36.22]], "species": ["Rh", "Rh", "Rh", "Rh", "Rh", "Rh", "Rh", "Rh", "Rh", "Mg", "Mg", "Mg", "Mg", "Mg", "Mg", "Mg", "Mg", "Mg", "Rh", "Rh", "Rh", "Rh", "Rh", "Rh", "Rh", "Rh", "Rh", "Si", "Si", "Si", "Si", "Si", "Ge", "Ge", "Ge", "Mg", "Rh", "Ge", "Ge", "Ge", "Ge", "Ge", "Si", "Si", "Si", "Si", "Si", "Ge", "Ge", "Ge", "Ge", "Ge", "Si", "Si", "Si", "Si", "Si", "Ge", "Ge", "Ge", "Ge", "Ge", "Si", "Si", "Si", "Si", "Si", "Ge", "Ge", "Ge", "Ge", "Ge", "Si", "Si", "Si", "Si", "Si", "Ge", "Ge", "Ge", "Ge", "Ge", "Si", "Si", "Si", "Si", "Si", "Ge", "Ge", "Ge", "Ge", "Ge", "Si", "Si", "Si", "Si", "Ge", "Si", "Rh", "Mg", "Ge", "Ge", "Ge", "Ge", "Si", "Si", "Si", "Si", "Rh", "Rh", "Rh", "Rh", "Rh", "Rh", "Rh", "Rh", "Rh", "Mg", "Mg", "Mg", "Mg", "Mg", "Mg", "Mg", "Mg", "Mg", "Rh", "Rh", "Rh", "Rh", "Rh", "Rh", "Rh", "Rh", "Rh", "Mg", "Mg", "Mg", "Mg", "Mg", "Mg", "Mg", "Mg", "Mg", "Rh", "Rh", "Rh", "Rh", "Rh", "Rh", "Rh", "Rh", "Rh", "Mg", "Mg", "Mg", "Mg", "Mg", "Mg", "Mg", "Mg", "Mg"], "cartesian_positions_angstrom": [[-4.061, 5.611, -14.831], [-0.178, 6.924, -14.828], [-5.362, 2.988, -14.811], [-1.481, 4.32, -14.81], [-2.79, 1.7, -14.81], [2.456, 5.603, -14.807], [-2.768, 8.205, -14.813], [1.151, 2.991, -14.797], [-0.157, 0.391, -14.769], [-3.402, 10.163, -13.217], [-5.986, 4.947, -13.211], [1.764, 7.575, -13.219], [0.481, 4.972, -13.223], [-0.844, 2.372, -13.181], [-4.723, 7.544, -13.176], [-3.422, 3.675, -13.172], [-0.816, 8.862, -13.155], [-2.128, 6.276, -13.144], [-0.155, 0.372, -11.53], [1.181, 2.933, -11.419], [2.43, 5.617, -11.383], [-2.798, 1.683, -11.332], [-1.475, 4.379, -11.367], [-5.344, 2.98, -11.311], [-2.823, 8.207, -11.256], [-0.125, 6.96, -11.136], [-4.078, 5.594, -11.022], [0.49, 4.867, -10.286], [-3.444, 10.21, -10.247], [1.925, 7.665, -10.123], [-6.161, 4.858, -10.13], [-2.072, 6.324, -9.957], [-4.89, 7.618, -9.86], [-3.255, 3.604, -9.867], [-0.891, 8.928, -9.783], [-0.754, 2.402, -9.732], [3.856, 7.886, -8.704], [-1.872, 7.631, -7.776], [-5.766, 7.328, -7.51], [-2.134, 3.311, -7.513], [-5.824, 4.791, -7.564], [1.83, 8.574, -7.469], [-0.045, 7.814, -6.248], [-4.013, 3.928, -6.221], [-3.814, 7.836, -6.266], [-0.011, 0.043, -6.289], [-0.021, 3.897, -6.322], [-3.921, 1.96, -4.852], [-3.921, 5.881, -4.852], [-3.921, 9.802, -4.852], [0.0, 1.96, -4.852], [0.0, 5.881, -4.852], [1.96, 5.881, -3.465], [-1.96, 1.96, -3.465], [-1.96, 5.881, -3.465], [-1.96, 9.802, -3.465], [-5.881, 5.881, -3.465], [1.96, 7.841, -2.079], [-1.96, 3.921, -2.079], [-1.96, 7.841, -2.079], [-5.881, 3.921, -2.079], [1.96, 3.921, -2.079], [-3.921, 7.841, -0.693], [0.0, 0.0, -0.693], [0.0, 3.921, -0.693], [0.0, 7.841, -0.693], [-3.921, 3.921, -0.693], [-3.921, 9.802, 0.693], [0.0, 1.96, 0.693], [0.0, 5.881, 0.693], [-3.921, 1.96, 0.693], [-3.921, 5.881, 0.693], [-1.96, 5.881, 2.079], [-1.96, 9.802, 2.079], [-5.881, 5.881, 2.079], [1.96, 5.881, 2.079], [-1.96, 1.96, 2.079], [-1.96, 7.841, 3.465], [-5.881, 3.921, 3.465], [1.96, 3.921, 3.465], [1.96, 7.841, 3.465], [-1.96, 3.921, 3.465], [0.0, 3.921, 4.852], [0.0, 7.841, 4.852], [-3.921, 3.921, 4.852], [-3.921, 7.841, 4.852], [0.0, 0.0, 4.852], [-0.0, 5.861, 6.246], [-3.913, 1.93, 6.245], [-3.868, 5.887, 6.265], [-3.959, 9.765, 6.232], [-0.014, 2.023, 6.341], [-5.793, 6.647, 7.563], [-2.028, 2.568, 7.614], [-1.964, 9.667, 7.615], [-2.18, 4.991, 7.814], [-6.499, 4.146, 8.033], [2.221, 5.214, 7.866], [0.002, 5.641, 8.641], [-4.567, 3.088, 9.734], [-1.936, 8.417, 9.84], [-2.011, 1.803, 9.953], [-5.901, 6.798, 9.988], [-3.273, 5.486, 9.986], [-4.582, 9.578, 10.043], [-7.098, 4.26, 10.303], [0.692, 7.111, 10.192], [-0.741, 4.25, 10.319], [-3.901, 7.584, 11.15], [-1.308, 6.359, 11.228], [1.294, 4.989, 11.247], [2.624, 7.611, 11.308], [-0.004, 2.32, 11.366], [-0.018, 8.95, 11.368], [-2.67, 10.171, 11.456], [-5.208, 4.97, 11.509], [-2.614, 3.67, 11.528], [-4.6, 9.531, 13.192], [-5.87, 6.961, 13.2], [0.637, 6.946, 13.199], [-1.979, 8.227, 13.217], [-3.248, 5.676, 13.234], [-0.648, 4.351, 13.237], [-4.602, 3.004, 13.269], [-1.966, 1.699, 13.266], [-7.196, 4.312, 13.286], [-2.62, 3.684, 14.843], [-5.224, 4.996, 14.846], [1.304, 4.986, 14.856], [0.004, 2.377, 14.85], [-0.016, 8.885, 14.858], [2.595, 7.573, 14.86], [-2.639, 10.18, 14.86], [-3.93, 7.599, 14.869], [-1.306, 6.297, 14.868], [-1.967, 8.246, 16.513], [0.644, 6.941, 16.512], [-4.585, 9.552, 16.516], [-3.271, 5.634, 16.502], [-0.664, 4.329, 16.498], [-5.887, 6.942, 16.505], [-4.583, 3.02, 16.484], [-1.97, 1.716, 16.483], [-7.192, 4.325, 16.487], [-2.615, 10.209, 18.131], [-0.005, 8.906, 18.142], [2.604, 7.601, 18.129], [-3.922, 7.59, 18.139], [-1.314, 6.287, 18.146], [1.292, 4.983, 18.137], [-5.231, 4.974, 18.126], [-2.625, 3.668, 18.131], [-0.015, 2.364, 18.117], [-1.963, 8.253, 19.78], [0.649, 6.947, 19.781], [-4.584, 9.558, 19.752], [-3.275, 5.628, 19.771], [-0.666, 4.324, 19.765], [-5.89, 6.939, 19.741], [-4.582, 3.022, 19.781], [-1.969, 1.712, 19.776], [-7.193, 4.328, 19.75]]}, "structure_relaxed_in_r2scan": {"lattice_angstrom": [[3.921, 7.841, 0.0], [-7.841, 3.921, 0.0], [-3.77, 0.652, 36.361]], "species": ["Rh", "Rh", "Rh", "Rh", "Rh", "Rh", "Rh", "Rh", "Rh", "Mg", "Mg", "Mg", "Mg", "Mg", "Mg", "Mg", "Mg", "Mg", "Rh", "Rh", "Rh", "Rh", "Rh", "Rh", "Rh", "Rh", "Rh", "Si", "Si", "Si", "Si", "Si", "Ge", "Ge", "Ge", "Mg", "Rh", "Ge", "Ge", "Ge", "Ge", "Ge", "Si", "Si", "Si", "Si", "Si", "Ge", "Ge", "Ge", "Ge", "Ge", "Si", "Si", "Si", "Si", "Si", "Ge", "Ge", "Ge", "Ge", "Ge", "Si", "Si", "Si", "Si", "Si", "Ge", "Ge", "Ge", "Ge", "Ge", "Si", "Si", "Si", "Si", "Si", "Ge", "Ge", "Ge", "Ge", "Ge", "Si", "Si", "Si", "Si", "Si", "Ge", "Ge", "Ge", "Ge", "Ge", "Si", "Si", "Si", "Si", "Ge", "Si", "Rh", "Mg", "Ge", "Ge", "Ge", "Ge", "Si", "Si", "Si", "Si", "Rh", "Rh", "Rh", "Rh", "Rh", "Rh", "Rh", "Rh", "Rh", "Mg", "Mg", "Mg", "Mg", "Mg", "Mg", "Mg", "Mg", "Mg", "Rh", "Rh", "Rh", "Rh", "Rh", "Rh", "Rh", "Rh", "Rh", "Mg", "Mg", "Mg", "Mg", "Mg", "Mg", "Mg", "Mg", "Mg", "Rh", "Rh", "Rh", "Rh", "Rh", "Rh", "Rh", "Rh", "Rh", "Mg", "Mg", "Mg", "Mg", "Mg", "Mg", "Mg", "Mg", "Mg"], "cartesian_positions_angstrom": [[-4.052, 5.628, -14.832], [-0.177, 6.942, -14.824], [-5.354, 2.982, -14.815], [-1.475, 4.328, -14.801], [-2.79, 1.71, -14.803], [2.48, 5.613, -14.806], [-2.763, 8.21, -14.814], [1.162, 2.991, -14.793], [-0.143, 0.395, -14.781], [-3.39, 10.172, -13.178], [-5.979, 4.941, -13.18], [1.786, 7.584, -13.191], [0.498, 4.982, -13.21], [-0.823, 2.367, -13.153], [-4.712, 7.56, -13.143], [-3.425, 3.681, -13.159], [-0.816, 8.869, -13.128], [-2.124, 6.287, -13.125], [-0.128, 0.377, -11.466], [1.199, 2.938, -11.38], [2.44, 5.652, -11.324], [-2.774, 1.7, -11.338], [-1.474, 4.38, -11.36], [-5.314, 2.977, -11.235], [-2.813, 8.205, -11.22], [-0.134, 6.973, -11.15], [-4.055, 5.607, -11.031], [0.487, 4.891, -10.32], [-3.421, 10.2, -10.21], [1.889, 7.714, -10.068], [-6.106, 4.864, -10.055], [-2.065, 6.319, -9.94], [-4.885, 7.624, -9.824], [-3.241, 3.602, -9.859], [-0.828, 8.914, -9.747], [-0.718, 2.379, -9.714], [3.864, 7.856, -8.633], [-1.864, 7.606, -7.775], [-5.753, 7.32, -7.487], [-2.172, 3.262, -7.509], [-5.811, 4.812, -7.558], [1.776, 8.52, -7.543], [-0.04, 7.813, -6.227], [-4.032, 3.932, -6.214], [-3.806, 7.845, -6.255], [-0.032, 0.042, -6.264], [-0.038, 3.894, -6.348], [-3.921, 1.96, -4.852], [-3.921, 5.881, -4.852], [-3.921, 9.802, -4.852], [0.0, 1.96, -4.852], [0.0, 5.881, -4.852], [1.96, 5.881, -3.465], [-1.96, 1.96, -3.465], [-1.96, 5.881, -3.465], [-1.96, 9.802, -3.465], [-5.881, 5.881, -3.465], [1.96, 7.841, -2.079], [-1.96, 3.921, -2.079], [-1.96, 7.841, -2.079], [-5.881, 3.921, -2.079], [1.96, 3.921, -2.079], [-3.921, 7.841, -0.693], [0.0, 0.0, -0.693], [0.0, 3.921, -0.693], [0.0, 7.841, -0.693], [-3.921, 3.921, -0.693], [-3.921, 9.802, 0.693], [0.0, 1.96, 0.693], [0.0, 5.881, 0.693], [-3.921, 1.96, 0.693], [-3.921, 5.881, 0.693], [-1.96, 5.881, 2.079], [-1.96, 9.802, 2.079], [-5.881, 5.881, 2.079], [1.96, 5.881, 2.079], [-1.96, 1.96, 2.079], [-1.96, 7.841, 3.465], [-5.881, 3.921, 3.465], [1.96, 3.921, 3.465], [1.96, 7.841, 3.465], [-1.96, 3.921, 3.465], [0.0, 3.921, 4.852], [0.0, 7.841, 4.852], [-3.921, 3.921, 4.852], [-3.921, 7.841, 4.852], [0.0, 0.0, 4.852], [-0.114, 5.872, 6.24], [-3.902, 1.924, 6.23], [-3.872, 5.893, 6.27], [-3.933, 9.781, 6.233], [0.011, 2.033, 6.316], [-5.814, 6.744, 7.548], [-2.011, 2.525, 7.58], [-1.931, 9.616, 7.614], [-2.183, 4.951, 7.79], [-6.332, 4.142, 7.96], [2.267, 5.275, 7.87], [0.037, 5.582, 8.617], [-4.548, 3.032, 9.74], [-1.912, 8.356, 9.817], [-1.993, 1.776, 9.919], [-5.89, 6.794, 9.953], [-3.22, 5.458, 9.97], [-4.577, 9.558, 10.035], [-7.098, 4.203, 10.196], [0.708, 7.06, 10.169], [-0.721, 4.221, 10.318], [-3.88, 7.543, 11.118], [-1.278, 6.318, 11.27], [1.317, 4.952, 11.263], [2.638, 7.593, 11.283], [0.015, 2.28, 11.323], [0.008, 8.9, 11.339], [-2.664, 10.129, 11.406], [-5.195, 4.94, 11.424], [-2.594, 3.631, 11.497], [-4.581, 9.502, 13.157], [-5.854, 6.924, 13.158], [0.661, 6.919, 13.176], [-1.968, 8.2, 13.184], [-3.244, 5.646, 13.199], [-0.633, 4.317, 13.213], [-4.596, 2.981, 13.211], [-1.946, 1.674, 13.235], [-7.174, 4.287, 13.233], [-2.62, 3.656, 14.822], [-5.211, 4.974, 14.839], [1.322, 4.957, 14.837], [0.025, 2.352, 14.837], [-0.003, 8.867, 14.834], [2.618, 7.549, 14.84], [-2.632, 10.152, 14.838], [-3.925, 7.577, 14.857], [-1.288, 6.275, 14.849], [-1.952, 8.227, 16.534], [0.66, 6.926, 16.53], [-4.576, 9.531, 16.545], [-3.255, 5.611, 16.524], [-0.659, 4.305, 16.514], [-5.877, 6.919, 16.536], [-4.576, 2.994, 16.507], [-1.959, 1.695, 16.506], [-7.179, 4.304, 16.511], [-2.607, 10.193, 18.193], [0.004, 8.889, 18.206], [2.62, 7.584, 18.196], [-3.906, 7.569, 18.199], [-1.301, 6.27, 18.204], [1.292, 4.965, 18.188], [-5.216, 4.95, 18.192], [-2.621, 3.65, 18.193], [-0.006, 2.347, 18.182], [-1.956, 8.237, 19.883], [0.66, 6.927, 19.875], [-4.578, 9.533, 19.844], [-3.264, 5.612, 19.882], [-0.662, 4.307, 19.862], [-5.878, 6.921, 19.836], [-4.578, 3.002, 19.887], [-1.959, 1.693, 19.876], [-7.181, 4.312, 19.853]]}}], "notes_on_the_results": {"notes": ["in all of its cells the two crystals have mixed, so the interface isn't abrupt: the barrier there is that of the mixed layer found, and not of the contact's own crystal and face, and the interface energy includes the heat of that reaction, as far as this thin cell and short search let it go", "the search could add or remove atoms at the chemical potentials given, as if from a reservoir, and the interface energy includes what that gained; had the two crystals been their only source, with pure elements left over, the same cells would give −0.08 J/m², or less if those elements reacted in turn"]}, "run_times": ["structure search with the learned potential PET-MAD, 3 runs (157 to 162 atoms): 849 to 876 s each on 16 vCPUs (AMD EPYC).", "r²SCAN relaxation in our DFT code, 2 runs (158 to 162 atoms): 128 to 213 s each on 16 vCPUs (AMD EPYC).", "r²SCAN single point in our DFT code (158 atoms): 714 s on 16 vCPUs (AMD EPYC).", "r²SCAN single point in our DFT code (162 atoms): 257 s on 16 vCPUs (AMD EPYC)."]}